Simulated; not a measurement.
{"formula": "Y6Fe2Al", "space_group": "Immm", "property": "orbital make-up of the electronic states", "method": {"name": "r²SCAN, with Löwdin's projections of the states", "program": "our DFT code", "known_error": "In our tests on 61 crystals, our DFT code and VASP agreed within 0.05 eV on a centre and 1 point on a share nine times in ten, but another choice of orbitals often changes a share by 10 to 60% of itself, and typically moves a centre by 0.1 eV, or by 0.3 for an early metal's d and 0.7 for a metal's p."}, "notes": ["Our DFT code projects the states on free atoms' orbitals, made orthogonal by Löwdin's method, and our own script averages over energy, so counts and shares are approximate.", "A shell's centre is the mean energy of the middle 80% of its filled states, over all its element's atoms, and its marks are the means around their 10% and 90% points. Its count includes its share of the bonds, so a formally empty shell has one too.", "Energies are from the Fermi level, and states are counted down to −12 eV, or −17 for Y 4d and Al 3p. A shell may have gaps between its marks, so its centre is a mean and needn't be a level. Weight in a distant band can pull a mark far out, and the centre too.", "Densities of states are of both spins, and are converged to about 5%, except beside narrow peaks and in dips. Those at the Fermi level are averaged over about 0.1 eV, so beside a steep edge they take in its tail.", "The rest of the states lies in shells that aren't named, such as most elements' outer s, or in no orbital, as between the atoms. Most metals' empty p shells aren't projected on, so their neighbours' counts and shares take in part of that weight.", "The d shell of Y is wide enough to take in part of the neighbours' states, so its weight in the filled states and at the Fermi level can be too high.", "The remaining notes are on the crystal's structure and ground state.", "r²SCAN puts the magnetic metals Cr, Fe and Co too low in energy beside many of their compounds, so one that has been made can seem unstable, most of all where that element is among its competing phases.", "r²SCAN can give a metal moments that are too large, or that the real one lacks, and can choose the wrong order."], "caution": "The crystal's structure or ground state is in some doubt; see the notes after the results.", "structure": {"cell": {"a": 9.547, "b": 9.65, "c": 10.088}, "sites": [["Y", "8l", 0, 0.2968, 0.2347], ["Y", "8m", 0.2036, 0, 0.1841], ["Y", "8n", 0.2789, 0.3155, 0], ["Fe", "4g", 0, 0.1196, 0], ["Fe", "4i", 0, 0, 0.3912], ["Al", "2b", 0, 0.5, 0.5], ["Al", "2d", 0.5, 0, 0.5]], "relaxed_in": "r²SCAN", "starting_structure": "a calculated one from the Alexandria database"}, "values": {"filled_shells": {"Y 4d": {"electrons_per_atom": 2.1, "centre_eV": -1.32, "lower_mark_eV": -3.1, "upper_mark_eV": -0.2}, "Fe 3d": {"electrons_per_atom": 6.8, "centre_eV": -2.18, "lower_mark_eV": -3.4, "upper_mark_eV": -0.7}, "Al 3p": {"electrons_per_atom": 2.6, "centre_eV": -1.53, "lower_mark_eV": -3.1, "upper_mark_eV": -0.5}}, "states_at_the_fermi_level_per_eV_per_atom": 0.72, "mean_states_per_eV_per_atom_in_ranges_from_the_fermi_level": {"−1.5 to 0 eV": 1.07, "−0.3 to 0 eV": 0.92, "0 to 0.3 eV": 0.62, "0 to 1.5 eV": 1.12}, "shares_at_the_fermi_level_percent": {"Y 4d": 63, "Fe 3d": 17, "Al 3p": 5, "the rest": 15}, "states_at_the_fermi_level_per_eV_per_atom_of_its_element": {"Y 4d": 0.68, "Fe 3d": 0.56, "Al 3p": 0.29}}, "ground_state": {"method": "r²SCAN", "program": "our DFT code", "energy_above_hull_meV_per_atom": 43, "magnetic_order": "antiferromagnetic", "kind_of_order_is_decided_in_this_method": false}, "notes_on_the_results": {"notes": ["Within 1.5 eV of the Fermi level the density of states, per eV and atom and averaged over about 0.1 eV, is highest (1.59) at +1.35 eV. Within 1.5 eV of the Fermi level it is lowest (0.59) at +0.15 eV.", "The remaining notes are on the crystal's structure and ground state.", "The magnetic order is undecided, since the lowest states are too close to rank with confidence."]}, "run_times": {"this_property": ["Our DFT code, r²SCAN single point with density of states (36 atoms, 4×4×4 k-mesh, 7×7×7 k-mesh for the density of states, spin-polarised): 23 min on 16 vCPUs (AMD EPYC)."]}}